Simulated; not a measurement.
{"formula": "CrO2", "space_group": "Pnma", "property": "vacancy", "of": {"defect": "Cr vacancy", "charge": 0}, "method": {"name": "r²SCAN+U (U = 1 eV on Cr) supercell, relaxed in a fixed cell", "program": "dft", "known_error": ""}, "notes": ["It is in a ferromagnetic supercell of 72 atoms that repeats every 9.3 Å.", "No start put an electron or a hole on a chosen atom, so a lower state in which one is trapped may have been missed.", "With a U, the energy of elemental Cr has a shift that is fitted to measured formation enthalpies.", "In the compound the chemical potential of Cr is at most its element's, and wherever it is lower, the vacancy costs less by as much.", "The remaining notes are on the crystal's structure and ground state.", "r²SCAN+U can choose the wrong magnetic order, or give one to a crystal that really has none."], "caution": "The crystal's structure or ground state is in some doubt; see the notes after the results.", "structure": {"cell": {"a": 9.192, "b": 2.928, "c": 4.641}, "sites": [["Cr", "4c", 0.1384, 0.25, -0.0121], ["O", "4c", 0.2786, 0.25, 0.6996], ["O", "4c", 0.4612, 0.25, 0.3043]], "relaxed_in": "r²SCAN+U (U = 1 eV on Cr)", "starting_structure": "a calculated one from the Materials Project"}, "values": {"formation_energy_with_its_atom_put_in_its_element_eV": 8.27, "the_same_with_no_atom_moved_eV": 10.03, "element_as": "Cr's fitted energy", "change_of_net_moment_muB": -6.0}, "ground_state": {"method": "r²SCAN+U", "program": "dft", "energy_above_hull_meV_per_atom": 76, "magnetic_order": "ferromagnetic"}, "notes_on_the_results": {"notes": ["Relaxing moves the nearest atoms: 6 O by 0.09 to 0.23 Å outwards.", "A learned potential (PET-OMat) gave DFT its first guess. It also pushed the atoms around this vacancy to look for other minima, and the lowest that it reached in that way led DFT to a higher form. Also relaxed: the same site from a pushed guess, 0.41 eV higher (its largest move is O's 0.55 Å and its shortest new contact is O–O at 1.45 Å). That comparison is only on the relaxation's coarser k-points.", "The remaining notes are on the crystal's structure and ground state.", "The crystal lies 76 meV per atom above another structure of this formula, one from the Materials Project in space group P4_2/mnm.", "The crystal comes out as a metal with its U, which suits insulators: a U favours moments, and an order of charges or orbitals that would open a gap can be missed."]}, "run_times": {"this_property": ["The learned potential PET-OMat, relaxations of a supercell with a vacancy (71 atoms, 1 defect position): 48 s on 16 vCPUs (Intel Xeon).", "r²SCAN+U relaxation in a fixed cell, 3 runs (3×3×3 k-mesh, spin-polarised): from 3.2 min (72 atoms, 5 steps) to 6.2 min (71 atoms, 9 steps) on 16 vCPUs (Intel Xeon), summing to 13 min.", "r²SCAN+U single point, 3 runs (spin-polarised): from 35 s (12 atoms, 1,440 k-points) to 13 min (71 atoms, 240 k-points) on 16 vCPUs (Intel Xeon), summing to 15 min.", "r²SCAN+U single point (12 atoms, 162 k-points, spin-polarised): 24 s on 4 vCPUs (Intel Xeon).", "Together these used 7.7 vCPU-hours.", "Its runs, timed or not, include those on the perfect crystal, but not any shared ones behind its element's energy."]}}